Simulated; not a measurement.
{"formula": "Eu2W3O12", "space_group": "C2/c", "property": "magnetic ground state among collinear orders", "method": {"name": "r²SCAN", "program": "dft", "known_error": "On compounds whose moments are Eu's in our tests, it told rightly whether a magnet has a net moment or is an antiferromagnet in 40 of 65, gave a net moment to 25 of the 51 antiferromagnets, and gave moments to all 6 that have no magnetic order. Its competing phases and elements may have used one too. Put on one zero, their energies agreed within 0.13 meV per atom in nine of ten, but about one magnetic run in fifty ended in another state."}, "notes": ["The moments are spins alone, and a site's is that within a sphere whose radius is about 0.4 of its atom's shortest bond.", "A label such as O4 counts that element's sites, in the structure's order.", "The values with spin–orbit coupling rest on a further run, with no atom moved and the spins started along c. All the others leave it out.", "r²SCAN puts Eu's filled 4f levels too high, which narrows the gap of a compound of divalent Eu or closes it, and its volume can be 5% too small. It also binds trivalent Eu too weakly, by about 0.6 eV for each Eu atom beyond its usual error, in our test against measurement.", "Beside the open 4f shell of trivalent Ce, Eu or Yb, the gap in r²SCAN usually opens at the 4f levels, and was 4 to 8 times too narrow in our tests on five oxides."], "caution": "Some of these results are doubtful; see the notes after them.", "values": {"magnetic_order": "ferromagnetic", "kind_of_order_is_decided_in_this_method": false, "net_moment_μB_per_formula_unit": 12.0, "magnetisation_T": 0.59, "site_moments_μB": {"Eu": 5.95, "O4": -0.03}, "with_spin_orbit": {"sizes_of_spin_moments_μB": {"Eu": 5.92}, "net_spin_moment_μB_per_formula_unit": 11.95}, "without_it_on_the_same_k_points": {"sizes_of_spin_moments_μB": {"Eu": 5.95}, "net_spin_moment_μB_per_formula_unit": 12.0}, "list_of_orders": [{"order": "parallel spins", "energy_meV_per_magnetic_atom": 0}, {"order": "spins opposed in all of the Eu–Eu pairs at 3.91 Å, none at 4.06 Å and none at 5.05 Å", "energy_meV_per_magnetic_atom": 0.3}, {"order": "spins opposed in half of the Eu–Eu pairs at 3.91 Å, half at 4.06 Å and half at 5.05 Å", "energy_meV_per_magnetic_atom": 0.4}, {"order": "spins opposed in none of the Eu–Eu pairs at 3.91 Å, all at 4.06 Å and none at 5.05 Å", "energy_meV_per_magnetic_atom": 0.4}]}, "structure": {"cell": {"a": 7.68, "b": 11.411, "c": 11.499, "beta": 109.36}, "sites": [["Eu", "8f", 0.1642, 0.1234, 0.0926], ["W", "4e", 0, 0.8679, 0.25], ["W", "8f", 0.1458, 0.3926, 0.5542], ["O", "8f", 0.0552, 0.2833, 0.444], ["O", "8f", 0.0568, 0.4642, 0.9204], ["O", "8f", 0.1256, 0.2106, 0.8896], ["O", "8f", 0.1375, 0.0453, 0.456], ["O", "8f", 0.1675, 0.0424, 0.7209], ["O", "8f", 0.2262, 0.3183, 0.6986]], "relaxed_in": "r²SCAN", "starting_structure": "a measured one from the Crystallography Open Database"}, "ground_state": {"method": "r²SCAN", "program": "dft", "energy_above_hull_meV_per_atom": 0}, "notes_on_the_results": {"notes": ["By their coarse meshes of k-points, the list's energies can be several meV off.", "The lowest orders that were compared lie within 1 meV per magnetic atom of each other, so in this method the crystal would order only below about 10 K, if at all, unless other pairs of spins couple more strongly.", "Its Eu has a moment of about 6 μB, which marks it as trivalent, or nearly so. The real trivalent ion has no moment in its ground state, since its orbital moment, which is left out here, cancels its spin. r²SCAN also puts its one empty majority-spin 4f level at or just above the Fermi level, which closes any real gap or makes it far too narrow.", "The magnetic order is undecided, since the lowest states are too close to rank with confidence. One of them has a net moment of 6.0 μB per formula unit, and the values are for another.", "This is the lowest state found from ten collinear starts. The list's distances and energies, per Eu, are from rougher runs with fewer k-points, on the structure relaxed from parallel spins. In the rougher runs, an opposed order at +0.5 meV per Eu has a gap in r²SCAN that is 0.10 eV wider than parallel spins'. The list leaves out further states, from +0.4 up."]}}